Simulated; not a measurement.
{"formula": "SrCu5", "space_group": "P6/mmm", "property": "pair of antisites", "of": {"defect": "Cu and Sr on each other's sites", "ends_as": "another defect, in which an exchanged atom lies far from the site that it was given", "charge": 0}, "method": {"name": "r²SCAN supercell, relaxed in a fixed cell", "program": "dft", "known_error": "It wasn't checked against measurement; in our tests larger cells changed it by up to 0.52 eV, and may change it by more where the two atoms aren't neighbours or leave their sites."}, "notes": ["Two nearby atoms of unlike elements, from among Cu and Sr, were exchanged in a supercell of 48 atoms that repeats every 9.5 Å, and all atoms were relaxed in the fixed cell.", "An element's sites are numbered in the order in which the structure lists them."], "values": {"energy_to_exchange_two_nearby_atoms_eV": 2.68}, "structure": {"cell": {"a": 5.222, "c": 3.979}, "sites": [["Sr", "1a", 0, 0, 0], ["Cu", "2c", "1/3", "2/3", 0], ["Cu", "3g", 0.5, 0, 0.5]], "relaxed_in": "r²SCAN", "starting_structure": "a measured one from the Crystallography Open Database"}, "ground_state": {"method": "r²SCAN", "program": "dft", "energy_above_hull_meV_per_atom": 0, "magnetic_order": "none"}, "notes_on_the_results": {"notes": ["The cheapest pair that stays exchanged is Cu2–Sr (4.94 Å), whose exchange takes 2.68 eV.", "The exchanged Sr ends 2.4 Å from the site that it was given, so the energy is that of what the swap turns into, and not of a plain pair of antisites. The distances that shorten by 0.4 Å or more, to under 3.6 Å, are 1 Cu–Sr from 3.98 to 2.74 Å, 4 Cu–Sr from 3.28 to 2.85 Å, 1 Cu–Sr from 3.98 to 2.87 Å, 4 Cu–Sr from 4.49 to 3.10 Å, 6 Cu–Sr from 4.99 to 3.14 Å, 3 Cu–Cu from 3.28 to 2.56 Å and 7 more, which may include new bonds. In all, 1 Cu and 2 Sr move by 1.2 to 2.5 Å.", "The final run's finer k-points raised the swap's energy by 0.23 eV, which is included. A learned potential (PET-OMat) gave DFT its first guess, and found no other low minimum by pushing the atoms around this pair, leaving aside any in which it goes back. Cu2–Sr (3.28 Å) and Cu1–Sr (3.01 Å) don't count, since on relaxing one of the two atoms goes back to its own site. But the exchange of Cu2–Sr (3.28 Å) then leaves another defect, with an atom of Cu 2.4 Å from the nearest Cu site. That takes only about 2.0 eV, on the relaxation's k-points and with no further check, so the crystal may disorder more easily than its swap suggests. A further pair was relaxed only with that potential, which puts Cu1–Sr (4.99 Å) higher, though it can misrank them."]}, "run_times": {"this_property": ["The learned potential PET-OMat, relaxations of a supercell with an antisite pair, 2 runs (48 atoms, 2 defect positions): 18 to 34 s each on 16 vCPUs (AMD EPYC).", "r²SCAN relaxation in a fixed cell, 4 runs (48 atoms, 3×3×3 k-mesh): from 88 s (5 steps) to 4.0 min (11 steps) on 16 vCPUs (AMD EPYC), summing to 11 min.", "r²SCAN single point, 7 runs (48 atoms): from 56 s (3×3×3 k-mesh, spin-polarised) to 5.0 min (6×6×6 k-mesh) on 16 vCPUs (AMD EPYC), summing to 16 min.", "r²SCAN single point, 2 runs (6 atoms): 8 s (216 k-points) and 26 s (1,728 k-points) on 4 vCPUs (AMD EPYC).", "Together these used 7.4 vCPU-hours.", "Its runs, timed or not, include those on the perfect crystal."]}}